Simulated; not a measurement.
{"film": "amorphous La₂Si₂O₇", "guest": "Pt", "charge": "0", "method": "Plane-wave PAW DFT in our DFT code, at Γ, in fixed periodic cells with one added atom of the guest. Many starts were proposed by a learned potential, and r²SCAN found every structure here, with a cutoff of 330 eV, coarse grids and a held total spin. Energies are single points at those structures, with a free spin and the program's search for lower electronic states, in r²SCAN, r²SCAN+rVV10 and PBEsol at 570 eV, and in HSE06 and DD-PBE0 at 510 eV. (The cutoffs are smooth, and the program's warnings quote their upper ends, 10% higher.) Another method may prefer another site, spin or path than r²SCAN's. DD-PBE0 is PBE0 with 1/ε∞ of exact exchange, here 0.31. A full shell with a wide gap was tested for a magnetic state only in r²SCAN. There is no spin–orbit coupling, and no thermal or zero-point term. A cell's highest filled and lowest empty Kohn–Sham levels are given where they lie at the guest, shifted for its images, which can put them outside the gap.", "cells": "The film is modelled by 6 periodic cells, with no surface, which were chosen from 8 for a low energy, a wide gap and few dangling bonds. First the learned potential PET-MAD-S 1.6 quenched them from the melt at a median rate of about 70 K/ps, with springs to keep hot anions from pairing. r²SCAN, in an earlier build of our DFT code, then aged each by keeping whichever of over 100 local disturbances lowered it, and r²SCAN+rVV10 relaxed it to zero stress. This record uses 2 of them.", "check_against_measurements": "This film and charge haven't been checked. In the method's main check, which it missed, singly charged ions' barriers in SiO₂ and As₂Se₃ were about a quarter too low. Six looser comparisons were from 56% too low to 31% too high, and four disputed or doubtful measurements were missed by factors of 2 to 9.", "known_errors": "Cells' barriers scatter by a median 21% of their mean. A missed chain leaves a barrier too high, and a missed site too low. Searched twice as hard from another seed, 11 barriers under 2.8 eV moved by a mean of 7% (37% at worst). Higher ones are usually too high: 11 moved by a mean of 12% (39% at worst), mostly downwards. The RPA, at r²SCAN's structures, differed from 113 full shells' barriers by a mean of 4%, and VASP's r²SCAN from 14 barriers by 1%. In cells four times as large, 9 barriers at charge +1 moved by a mean of 1.4%, and 3 other saddles weren't found again. Real films have rarer and deeper traps, and other defects, than a few small cells do.", "film_alone": {"atoms_in_a_cell": {"La": 20, "O": 70, "Si": 20}, "density_g_per_cm3": 4.71, "r²SCAN_permittivity_at_Γ_as_a_median_of_three_cells": {"static": 13.55, "optical": 3.24}, "gap_at_Γ_eV": {"r²SCAN": 4.78, "r²SCAN+rVV10": 4.72, "PBEsol": 4.19, "HSE06": 6.01, "DD-PBE0": 7.32}}, "definitions": "A cell's barrier is the highest top on the lowest chain of hops found that takes the guest from its lowest site to a site at least 10 Å away, and counts from the lowest site. The search, in r²SCAN, pulled the guest from the low sites in many directions, ran elastic bands between some of them, converged the saddles that mattered, and relaxed to both sides of each. The other methods were run only at the first site and r²SCAN's one or two highest tops, so they can miss their own highest. It's that atom's own barrier, with no field and no other defect. The charge is the whole cell's, and the barrier has no correction for its images. The film's strain energy is that of its atoms as they stand, with the guest taken away, over the untouched film. Its lasting change compares the last site with the first, each emptied and relaxed. Two of the film's atoms count as bonded up to 0.33 Å over their covalent radii's sum, unless both are Si, Ge, B or P and they share two or more N, O or C neighbours. A bond is listed as broken or made only if their distance also changes by over 0.5 Å, and a metal's contacts with metals, Si or Ge aren't listed.", "this_charge's_mean_energy_over_the_stablest_at_mid-gap_eV": {"r²SCAN": 0.0, "HSE06": 0.1}, "mean_barrier_eV": {"r²SCAN": 2.63, "r²SCAN+rVV10": 2.63, "PBEsol": 2.54, "HSE06": 2.68, "DD-PBE0": 2.73}, "methods_spread_percent_of_r²SCAN's": 7, "methods_agree_on_the_cells'_order": true, "rates": {"about": "log₁₀ of the rate a second of such a move, from each method's mean barrier, with an assumed prefactor of 10¹³ a second, no field, and the film and the charge unchanged. An error of 0.2 eV is 1.5 powers of ten at 400 °C.", "100 °C": {"r²SCAN": -22.5, "r²SCAN+rVV10": -22.5, "PBEsol": -21.3, "HSE06": -23.2, "DD-PBE0": -23.9, "r²SCAN's_slowest_and_fastest_cells": [-27.1, -17.9]}, "400 °C": {"r²SCAN": -6.7, "r²SCAN+rVV10": -6.7, "PBEsol": -6.0, "HSE06": -7.1, "DD-PBE0": -7.4, "r²SCAN's_slowest_and_fastest_cells": [-9.2, -4.1]}}, "by_cell": {"cell 1": {"search": "3 paths that a learned potential proposed, 210 pulls and 16 bands met 121 sites and 23 converged saddles, in 7,501 force calls, of which the last 4,017 gained little or nothing.", "barrier_eV": {"r²SCAN": 2.29, "r²SCAN+rVV10": 2.3, "PBEsol": 2.25, "HSE06": 2.28, "DD-PBE0": 2.32}, "r²SCAN": {"lowest_site": {"film's_bonds_changed": {"broken": {"La–O": 2}, "made": {"La–O": 2}}, "neighbours_Å": "O 1.98, O 2.01, La 2.80", "guest's_Bader_charge_e": -0.09, "cell's_moment_μB": 0, "highest_filled_level": {"over_the_film's_valence_edge_eV": 1.52, "share_on_the_guest": 0.63}, "film's_strain_energy_eV": 1.08, "atoms_within_3.6_Å_of_the_guest_xyz": "O -0.78 0.73 1.67; O 0.62 -1.11 -1.56; La 1.17 2.29 -1.10; O -2.97 0.21 -1.12; O 2.87 -1.34 0.43; La -2.55 1.90 0.67; La -1.87 -1.39 2.28; La 1.34 -3.02 -0.10; O -0.31 -2.94 1.50; La 1.04 1.92 2.53; O -0.44 3.34 0.68; Si 0.99 -1.17 -3.10"}, "highest_top": {"distance_from_the_lowest_site_Å": 2.8, "film's_bonds_changed_since_then": {"broken": {"La–O": 1}, "made": {"La–O": 3}}, "neighbours_Å": "O 2.06, O 2.40, O 2.48, Si 2.58, La 2.71, La 2.84, La 2.88", "guest's_Bader_charge_e": -0.06, "cell's_moment_μB": 0, "highest_filled_level": {"over_the_film's_valence_edge_eV": 1.25, "share_on_the_guest": 0.59}, "lowest_empty_level": {"over_the_film's_valence_edge_eV": 4.36, "share_on_the_guest": 0.37}, "film's_strain_energy_eV": 1.13, "atoms_within_3.6_Å_of_the_guest_xyz": "O -0.01 1.98 -0.57; O 0.58 -1.72 1.57; O 0.78 -2.14 -0.98; Si 1.67 -1.95 0.32; La -1.56 1.71 1.41; La -1.56 0.98 -2.16; O 2.74 -0.75 0.29; La 2.35 1.14 -1.22; O -2.98 0.10 -0.27; O 0.74 0.50 -2.93; O -0.15 0.37 3.09; Si 0.57 -1.08 3.11"}, "hops": [{"top_eV": 2.29, "neighbours_at_the_top_Å": "O 2.06, O 2.40, O 2.48, Si 2.58, La 2.71, La 2.84, La 2.88", "next_site_eV": 1.28, "neighbours_there_Å": "O 2.02, O 2.08, La 2.73", "guest_moves_Å": 4.0, "film's_largest_move_Å": 1.6, "lesser_sites_passed": 3}, {"top_eV": 1.97, "neighbours_at_the_top_Å": "O 2.09, O 2.23, O 2.59, La 2.66", "next_site_eV": 0.92, "neighbours_there_Å": "O 2.05, O 2.08, La 2.89, La 3.04, La 3.48", "guest_moves_Å": 1.6, "film's_largest_move_Å": 1.2}, {"top_eV": 1.99, "neighbours_at_the_top_Å": "O 2.05, O 2.48, La 2.81, La 2.97", "next_site_eV": 1.13, "neighbours_there_Å": "O 2.03, O 2.05, La 2.86, La 3.28", "guest_moves_Å": 1.0, "film's_largest_move_Å": 1.2}, {"top_eV": 2.14, "neighbours_at_the_top_Å": "O 2.04, O 2.21, La 3.25", "next_site_eV": 1.07, "neighbours_there_Å": "O 2.00, O 2.07, La 2.89, La 3.27", "guest_moves_Å": 2.9, "film's_largest_move_Å": 1.6, "lesser_sites_passed": 1}, {"top_eV": 2.15, "neighbours_at_the_top_Å": "O 2.02, O 2.44, La 2.87", "next_site_eV": 1.09, "neighbours_there_Å": "O 2.02, O 2.07, La 2.97", "guest_moves_Å": 1.4, "film's_largest_move_Å": 1.0}, {"top_eV": 2.1, "neighbours_at_the_top_Å": "O 2.04, O 2.44, O 2.49, La 2.90, La 3.21", "next_site_eV": 1.34, "neighbours_there_Å": "O 2.05, O 2.05, La 2.91", "guest_moves_Å": 1.7, "film's_largest_move_Å": 0.9}], "film's_bonds_changed_at_the_end": {"broken": {"La–O": 3}, "made": {"La–O": 4}}, "lasting_change_in_the_film_eV": 0.0}}, "cell 2": {"search": "4 paths that a learned potential proposed, 201 pulls and 11 bands met 161 sites and 42 converged saddles, in 9,030 force calls, of which the last 5,474 gained little or nothing.", "barrier_eV": {"r²SCAN": 2.97, "r²SCAN+rVV10": 2.96, "PBEsol": 2.84, "HSE06": 3.08, "DD-PBE0": 3.14}, "r²SCAN": {"lowest_site": {"film's_bonds_changed": {"broken": {"La–O": 1}}, "neighbours_Å": "O 2.00, O 2.07, La 3.40", "guest's_Bader_charge_e": -0.16, "cell's_moment_μB": 0, "highest_filled_level": {"over_the_film's_valence_edge_eV": 1.51, "share_on_the_guest": 0.64}, "film's_strain_energy_eV": 0.69, "atoms_within_3.6_Å_of_the_guest_xyz": "O -0.05 1.35 -1.47; O 0.00 -1.09 1.76; Si 1.17 -0.47 2.65; La -2.29 1.86 -0.51; O -2.16 1.18 1.80; O 0.80 -2.98 -0.42; O 0.98 1.19 2.74; La 1.59 2.78 -0.46; La -1.20 -2.91 0.77; La -0.33 -0.11 -3.24; O 3.10 0.65 -1.09; La 2.91 -1.70 -0.43; O -0.64 3.35 0.41; O 2.63 -0.95 2.21"}, "highest_top": {"distance_from_the_lowest_site_Å": 4.6, "film's_bonds_changed_since_then": {"broken": {"La–O": 8}, "made": {"La–O": 7}}, "neighbours_Å": "O 2.02, O 2.26, La 2.62, La 2.80", "guest's_Bader_charge_e": 0.02, "cell's_moment_μB": 0, "highest_filled_level": {"over_the_film's_valence_edge_eV": 1.54, "share_on_the_guest": 0.66}, "lowest_empty_level": {"over_the_film's_valence_edge_eV": 4.04, "share_on_the_guest": 0.41}, "film's_strain_energy_eV": 1.41, "atoms_within_3.6_Å_of_the_guest_xyz": "O 0.98 -0.39 -1.72; O 0.28 1.58 1.59; La 2.43 0.31 0.94; O -1.87 -1.37 -1.54; La -1.95 1.99 0.25; O -2.17 0.18 1.92; O -1.51 1.33 -2.17; Si -2.49 0.04 -2.10; Si 1.06 0.47 -3.14; O -0.91 -2.06 2.55; O 2.77 -2.01 0.54; La -1.92 -2.85 0.54; La 0.23 -2.51 -2.43; Si -1.52 -0.66 3.14"}, "hops": [{"top_eV": 1.29, "neighbours_at_the_top_Å": "O 2.00, O 2.39, O 2.53, La 2.71, La 3.04", "next_site_eV": 0.65, "neighbours_there_Å": "O 2.01, O 2.11, La 2.69", "guest_moves_Å": 1.3, "film's_largest_move_Å": 1.6, "lesser_sites_passed": 1}, {"top_eV": 1.73, "neighbours_at_the_top_Å": "O 2.12, O 2.42, O 2.51, La 2.68, La 2.98", "next_site_eV": 0.91, "neighbours_there_Å": "O 2.06, O 2.06, La 2.85", "guest_moves_Å": 1.6, "film's_largest_move_Å": 0.5}, {"top_eV": 2.97, "neighbours_at_the_top_Å": "O 2.02, O 2.26, La 2.62, La 2.80", "next_site_eV": 0.76, "neighbours_there_Å": "O 2.03, O 2.03, La 2.85, La 2.90, La 3.59", "guest_moves_Å": 4.0, "film's_largest_move_Å": 0.7, "lesser_sites_passed": 2}, {"top_eV": 2.57, "neighbours_at_the_top_Å": "O 2.02, O 2.09, Si 2.29, O 2.59, La 3.45, La 3.47", "next_site_eV": 1.92, "neighbours_there_Å": "O 2.04, O 2.17, Si 2.25, O 2.49", "guest_moves_Å": 2.5, "film's_largest_move_Å": 1.2, "lesser_sites_passed": 1}, {"top_eV": 2.39, "neighbours_at_the_top_Å": "O 2.03, O 2.20, Si 2.25, La 2.92", "next_site_eV": 1.15, "neighbours_there_Å": "O 1.99, O 2.04, Si 2.27, La 2.94", "guest_moves_Å": 1.0, "film's_largest_move_Å": 1.3}, {"top_eV": 2.7, "neighbours_at_the_top_Å": "O 2.00, O 2.52, La 2.74", "next_site_eV": 1.38, "neighbours_there_Å": "O 2.00, O 2.09, La 2.85, La 3.07", "guest_moves_Å": 1.7, "film's_largest_move_Å": 1.8, "lesser_sites_passed": 4}], "film's_bonds_changed_at_the_end": {"broken": {"La–O": 12}, "made": {"La–O": 11}}, "lasting_change_in_the_film_eV": -0.11}}}, "run_times": ["further relaxations at one charge, in r²SCAN at the searches' cutoff, in our DFT code, 2 runs (111 atoms): 93 to 95 s each on one H100.", "a stretch of the search for hops, in r²SCAN at the searches' cutoff, in our DFT code, 4 runs (111 atoms): 362 to 637 s each on one H100.", "searches for saddles and their ends with a learned potential, and not DFT, 4 runs (111 atoms): 290 to 686 s each on one shared H100.", "saddles from proposed paths, in r²SCAN at the searches' cutoff, in our DFT code, 2 runs (111 atoms): 77 to 118 s each on one H100.", "bands that could complete a lower chain, in r²SCAN at the searches' cutoff, in our DFT code, 2 runs (111 atoms): 55 to 58 s each on one H100.", "single points in r²SCAN, with the search for lower states, in our DFT code, 7 runs (110 to 111 atoms): 141 to 986 s each on 8 vCPUs (AMD EPYC 9755).", "single points in r²SCAN, then r²SCAN+rVV10, then PBEsol, with the search for lower states, in our DFT code, 5 runs (111 atoms): 266 to 377 s each on 8 vCPUs (AMD EPYC 9755).", "single points in HSE06, then DD-PBE0, with the search for lower states, in our DFT code, 5 runs (111 atoms): 33 to 45 s each on one H100.", "relaxations of the film with the guest taken out, in r²SCAN at the searches' cutoff, in our DFT code, 2 runs (110 atoms): 397 to 398 s each on 4 vCPUs (AMD EPYC 9755)."]}